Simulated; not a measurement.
{"formula": "Mg2Zn5", "space_group": "Ibam", "property": "optical response and colour of a metal", "method": {"name": "r²SCAN", "program": "dft", "known_error": "In our tests on 21 metals, its reflectance near 633 nm missed the measured one by 4 percentage points in the median, but by 19 to 28 in copper, TiN and AuAl₂, and in an earlier test by 38 in VN."}, "notes": ["The spectrum is that of independent particles, without local fields or spin–orbit coupling. The free electrons' damping isn't calculated, but taken as 0.1 eV. The transitions between bands are smeared by 0.1 eV, and their lifetimes, which would smooth peaks and dips, are left out.", "A reflectance is a flat surface's at normal incidence, and the colour is that of its mirror reflection in daylight. They and ε are means over polarisations. The film is free-standing and has that mean ε, and the sunlight is AM1.5G. The sphere is far smaller than the wavelength, and a value for a range is a mean over photon energy.", "The lowest plasmon is taken as the first energy at which ε₁ rises through zero with an ε₂ under 2, or under 5 if that zero is sharp. The strongest peak of energy loss can lie far higher. Over 8 eV ε₁ often grazes zero, so the plasmon can be many eV wide, and another zero could have counted. Its energy hasn't been tested against measurement."], "structure": {"cell": {"a": 6.616, "b": 12.203, "c": 5.604}, "sites": [["Mg", "8j", 0.1734, 0.4063, 0], ["Zn", "4a", 0, 0, 0.25], ["Zn", "8g", 0, 0.2335, 0.25], ["Zn", "8j", 0.2434, 0.6312, 0]], "relaxed_in": "r²SCAN", "starting_structure": "a calculated one from the Alexandria database"}, "values": {"unscreened_plasma_energy_of_free_electrons_eV": 6.67, "least_unscreened_plasma_energy_over_polarisations_eV": 6.47, "polarisation_of_plasmon_and_onset": "none, as they are those of the mean ε", "lowest_plasmon_eV": 11.85, "interband_onset_eV": null, "reflectance_percent": {"450 nm": 81, "550 nm": 81, "633 nm": 78, "650 nm": 78}, "permittivity_at_633_nm": {"ε1": -29, "ε2": 36}, "interband_ε2": {"0.5 eV": 145, "0.75 eV": 83, "1 eV": 46, "1.25 eV": 39, "1.5 eV": 34, "2 eV": 34, "3 eV": 9.5, "5 eV": 1.8}, "plasmonic_quality_−ε1/ε2_at_633_nm": 0.8, "colour_CIELAB": {"L*": 92, "a*": -2, "b*": 0, "C*": 2}, "sunlight_absorbed_by_an_opaque_piece_percent": 20, "daylight_through_a_10_nm_film_percent": 11, "width_of_hyperbolic_range_eV": 0.0, "absorption_of_a_small_sphere_in_water_um2_per_um3": {"400 to 700 nm": 6.5, "700 to 1350 nm": 2.5}, "mean_interband_ε2_from_800_to_2500_nm": 62}, "ground_state": {"method": "r²SCAN", "program": "dft", "energy_above_hull_meV_per_atom": 73, "magnetic_order": "none"}, "notes_on_the_results": {"notes": ["The free electrons' plasma energy is 6.67 eV (6.5 along a, 6.8 along b and 6.7 along c). With the transitions between bands, the lowest plasmon lies at 11.85 eV, where the mean ε₁ rises through zero and ε₂, with the free electrons' part, is 0.55.", "The mean ε₂ of the transitions between bands is already over 1 at 0.3 eV, the lowest energy that is looked at, so no onset is given. A clear window, in which it stays under 1 just above the plasmon, is looked for only where the plasmon lies under 5 eV.", "At 633 nm, depending on the polarisation, it reflects 78% along a, 81% along b and 75% along c, a contrast of 6 points.", "The absorption of a small sphere of it in water has no strong, clear peak between 0.5 and 5 eV, but rises to 94 μm² per μm³ by 5 eV. The sphere's plasmon needs ε₁ near −3.5 and a small ε₂.", "From 1.60 eV to 1.68 eV, ε₁ is negative for one polarisation and positive for another. But to count as hyperbolic it has to be larger in size than ε₂ in both, and no such range is 0.05 eV wide. Within that stretch it comes nearest at 1.64 eV, where ε is −19 + 39i along a, −34 + 38i along b and 0.84 + 41i along c."]}, "run_times": {"this_property": ["r²SCAN single point with independent-particle optics (14 atoms, 256 k-points, 152 bands, k·p interpolation between the k-points): 2.1 min on 4 vCPUs (AMD EPYC)."]}}